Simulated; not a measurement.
{"formula": "ZrPdAs2", "space_group": "P4/nmm", "property": "optical response and colour of a metal", "method": {"name": "r²SCAN", "program": "dft", "known_error": "In our tests on 21 metals, its reflectance near 633 nm missed the measured one by 4 percentage points in the median, but by 19 to 28 in copper, TiN and AuAl₂, and in an earlier test by 38 in VN."}, "notes": ["The spectrum is that of independent particles, without local fields or spin–orbit coupling. The free electrons' damping isn't calculated, but taken as 0.1 eV. The transitions between bands are smeared by 0.1 eV, and their lifetimes, which would smooth peaks and dips, are left out.", "A reflectance is a flat surface's at normal incidence, and the colour is that of its mirror reflection in daylight. They and ε are means over polarisations. The film is free-standing and has that mean ε, and the sunlight is AM1.5G. The sphere is far smaller than the wavelength, and a value for a range is a mean over photon energy. The dip is the lowest clear local minimum from 390 to 750 nm, and its place is only rough.", "The lowest plasmon is taken as the first energy at which ε₁ rises through zero with an ε₂ under 2, or under 5 if that zero is sharp. The strongest peak of energy loss can lie far higher. Over 8 eV ε₁ often grazes zero, so the plasmon can be many eV wide, and another zero could have counted. Its energy hasn't been tested against measurement."], "structure": {"origin_choice": 2, "cell": {"a": 3.881, "c": 9.373}, "sites": [["Zr", "2c", 0.25, 0.25, 0.2734], ["Pd", "2a", 0.75, 0.25, 0], ["As", "2b", 0.75, 0.25, 0.5], ["As", "2c", 0.25, 0.25, 0.8171]], "relaxed_in": "r²SCAN", "starting_structure": "a calculated one from the Alexandria database"}, "values": {"unscreened_plasma_energy_of_free_electrons_eV": 4.61, "least_unscreened_plasma_energy_over_polarisations_eV": 3.05, "polarisation_of_plasmon_and_onset": "across c", "lowest_plasmon_eV": 18.19, "interband_onset_eV": null, "reflectance_percent": {"450 nm": 56, "550 nm": 56, "633 nm": 60, "650 nm": 61}, "permittivity_at_633_nm": {"ε1": -5.1, "ε2": 21}, "dip_in_reflectance": {"wavelength_nm": 520, "reflectance_percent": 54}, "interband_ε2": {"0.5 eV": 62, "0.75 eV": 40, "1 eV": 40, "1.25 eV": 40, "1.5 eV": 35, "2 eV": 20, "3 eV": 15, "5 eV": 8.5}, "plasmonic_quality_−ε1/ε2_at_633_nm": 0.25, "colour_CIELAB": {"L*": 80, "a*": 3, "b*": -1, "C*": 3}, "sunlight_absorbed_by_an_opaque_piece_percent": 37, "daylight_through_a_10_nm_film_percent": 22, "width_of_hyperbolic_range_eV": 0.0, "absorption_of_a_small_sphere_in_water_um2_per_um3": {"400 to 700 nm": 14, "700 to 1350 nm": 3.7}, "mean_interband_ε2_from_800_to_2500_nm": 42}, "ground_state": {"method": "r²SCAN", "program": "dft", "energy_above_hull_meV_per_atom": 61, "magnetic_order": "none"}, "notes_on_the_results": {"notes": ["The free electrons' plasma energy is 4.61 eV (5.2 across c and 3.0 along c). The plasmon is given for light polarised across c, where the crystal conducts best. That polarisation's ε₁ first rises through zero at 6.37 eV, but with an ε₂ of 6.8 that is too damped to count as a plasmon. The lowest zero that is sharp, or has little loss, is the plasmon at 18.19 eV.", "For light polarised across c, the ε₂ of the transitions between bands is already over 1 at 0.3 eV, the lowest energy that is looked at, so no onset is given. A clear window, in which it stays under 1 just above the plasmon, is looked for only where the plasmon lies under 5 eV.", "The absorption of a small sphere of it in water has no strong, clear peak between 0.5 and 5 eV, but rises to 59 μm² per μm³ by 5 eV. The sphere's plasmon needs ε₁ near −3.5 and a small ε₂.", "From 0.43 eV to 1.67 eV, ε₁ is negative for one polarisation and positive for another, and that is the widest of several such stretches. But to count as hyperbolic it has to be larger in size than ε₂ in both, and no such range is 0.05 eV wide. Within that stretch it comes nearest at 0.84 eV, where ε is −22 + 40i across c and 20 + 38i along c."]}, "run_times": {"this_property": ["r²SCAN single point with independent-particle optics (8 atoms, 432 k-points, 124 bands, k·p interpolation between the k-points): 97 s on 4 vCPUs (AMD EPYC)."]}}